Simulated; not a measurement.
{"formula": "C11H12O5", "space_group": "P1", "property": "Bader charges", "method": {"name": "r²SCAN+rVV10, with Bader's analysis of the density", "program": "our DFT code", "known_error": "In our tests on over 100 crystals, our DFT code's and VASP's mean charges of an element differed by 0.01 e in the median, and by about 0.3 e at most, in perchlorates, where our DFT code's match a calculation with all the electrons."}, "notes": ["Sites are numbered by element in the order of the structure's list, and are given only where an element's atoms differ by 0.05 e or more.", "A Bader charge is not an oxidation state: in a salt it's usually smaller, and in an alloy it also counts how the atoms share the space.", "Our own script averages the atoms' charges, and gives any maximum of the density on a bond between two like atoms of a non-metal or metalloid to those atoms.", "The remaining notes are on the crystal's structure and ground state.", "In a crystal of molecules, the gap in r²SCAN+rVV10 was typically 35 to 45% narrower than by G₀W₀ in our tests."], "structure": {"cell": {"a": 5.085, "b": 7.255, "c": 7.342, "alpha": 78.28, "beta": 70.9, "gamma": 68.31}, "sites": [["C", "1a", 0, 0, 0], ["C", "1a", 0.0664, 0.3402, 0.3728], ["C", "1a", 0.1317, 0.491, 0.4515], ["C", "1a", 0.2379, 0.067, 0.8514], ["C", "1a", 0.3446, 0.5865, 0.3088], ["C", "1a", 0.4171, 0.725, 0.3728], ["C", "1a", 0.4727, 0.5466, 0.115], ["C", "1a", 0.6096, 0.8208, 0.2495], ["C", "1a", 0.6675, 0.6401, 0.9897], ["C", "1a", 0.737, 0.778, 0.0568], ["C", "1a", 0.8421, 0.2589, 0.5173], ["H", "1a", 0.0824, 0.9307, 0.1267], ["H", "1a", 0.2145, 0.4214, 0.5778], ["H", "1a", 0.263, 0.2133, 0.3228], ["H", "1a", 0.3213, 0.7604, 0.5223], ["H", "1a", 0.4677, 0.2374, 0.8182], ["H", "1a", 0.418, 0.4433, 0.0578], ["H", "1a", 0.627, 0.0792, 0.5537], ["H", "1a", 0.6613, 0.9259, 0.3053], ["H", "1a", 0.7639, 0.6073, 0.84], ["H", "1a", 0.8097, 0.1327, 0.0448], ["H", "1a", 0.9243, 0.6081, 0.5072], ["H", "1a", 0.9824, 0.4048, 0.2463], ["O", "1a", 0.2995, 0.1965, 0.9175], ["O", "1a", 0.3603, 0.0077, 0.69], ["O", "1a", 0.7176, 0.3131, 0.6817], ["O", "1a", 0.7861, 0.1252, 0.4526], ["O", "1a", 0.927, 0.8666, 0.9255]], "relaxed_in": "r²SCAN+rVV10", "starting_structure": "a measured one from the Crystallography Open Database"}, "values": {"mean_charges_e": {"C": 0.38, "H": 0.16, "O": -1.23}, "charges_of_unlike_sites_e": {"C1": 0.51, "C2": 0.01, "C3": 0.04, "C4": 1.7, "C5": -0.03, "C6": -0.04, "C7": -0.05, "C8": -0.04, "C9": -0.02, "C10": 0.47, "C11": 1.65, "H1": 0.1, "H2": 0.02, "H3": 0.06, "H4": 0.09, "H5": 0.66, "H6": 0.05, "H7": 0.65, "H8": 0.06, "H9": 0.08, "H10": 0.08, "H11": 0.03, "H12": 0.08, "O1": -1.24, "O2": -1.25, "O3": -1.26, "O4": -1.24, "O5": -1.16}, "mean_basin_volumes_Å3": {"C": 8.4, "H": 5.2, "O": 16.0}}, "ground_state": {"method": "r²SCAN+rVV10", "program": "our DFT code", "energy_above_hull_meV_per_atom": 171, "magnetic_order": "none"}, "notes_on_the_results": {"notes": ["The remaining notes are on the crystal's structure and ground state.", "Its volume ends 9% smaller than in the measured structure from which it began. The calculation leaves out thermal and zero-point expansion."]}, "run_times": {"this_property": ["Our DFT code, r²SCAN+rVV10 single point with Bader charges (28 atoms, 200 k-points): 26 s on 16 vCPUs (AMD EPYC)."]}}